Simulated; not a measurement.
{"formula": "MoBr3", "space_group": "Pmmn", "property": "relaxed structure and ground state", "method": {"name": "LDA", "program": "dft", "in_general": "The crystal is relaxed with density functional theory in a plane-wave PAW code, using LDA, the local density approximation, with spin. DFT starts from a learned potential's guess (PET-MAD or PET-OMat) where that lies near the starting structure, and from the starting structure too where the guess goes far. A few collinear magnetic orders are tried wherever a moment survives, and the relaxation keeps the starting symmetry unless such an order lowers it. All this is at 0 K, for perfectly ordered crystals, without zero-point energy, spin–orbit coupling, a Hubbard U or long-range dispersion forces.", "caveats": ["Its PAW files were made for PBE, and in tests two programs' LDA formation energies typically differed by 0.01 eV per atom, and by 0.02 in oxides."]}, "values": {"volume_Å3_per_atom": 25.69, "density_g_per_cm3": 5.42, "formation_energy_eV_per_atom": -0.532, "band_gap_eV": 0.46, "least_direct_gap_eV": 0.75, "magnetic_order": "none"}, "structure": {"origin_choice": 2, "cell": {"a": 5.54, "b": 11.293, "c": 6.569}, "sites": [["Mo", "4f", 0.0433, 0.25, 0.2381], ["Br", "2a", 0.25, 0.25, 0.8908], ["Br", "2b", 0.25, 0.75, 0.4534], ["Br", "4e", 0.25, 0.0745, 0.4106], ["Br", "4e", 0.25, 0.595, 0.9159]], "relaxed_in": "LDA", "starting_structure": "a measured one from the Crystallography Open Database", "before_relaxation": {"space_group": "Pmmn", "origin_choice": 2, "cell": {"a": 6.077, "b": 11.442, "c": 6.605}, "sites": [["Mo", "4f", 0.0135, 0.25, 0.2461], ["Br", "2a", 0.25, 0.25, 0.9273], ["Br", "2b", 0.25, 0.75, 0.4427], ["Br", "4e", 0.25, 0.0896, 0.4069], ["Br", "4e", 0.25, 0.5955, 0.9082]]}}, "measured": ["Measured at 298 K: a = 6.077 Å, b = 11.442 Å and c = 6.605 Å (Merlino et al., Chemistry of Materials, 2004; COD 4000455). The relaxed volume is 10.5% smaller. In the measured cell, the relaxed fractional coordinates put every atom within 0.25 Å of its measured place. One Mo atom's nearest Mo in the measured crystal lies at 2.87 Å, and in the relaxed one those two lie 2.29 Å apart. Either the calculation or the measurement may be at fault, since published coordinates are often much less sure than the cell."], "notes_on_the_results": {"notes": ["Relaxed MoBr₃: space group Pmmn, 16 atoms in the primitive cell, 25.69 Å³ per atom, 5.42 g/cm³", "Neighbours: Mo has 2 Mo at 2.29 and 3.25 Å and 6 Br (3 at 2.55, 2 at 2.59 and 1 at 2.60 Å). Br1 has 2 Mo at 2.55 Å (53° apart). Br2 has 2 Mo at 2.60 Å (77° apart). Br3 has 2 Mo at 2.55 Å (53° apart). Br4 has 2 Mo at 2.59 Å (78° apart).", "The strongest bonds, judged by their lengths, form chains, and the shortest contact between those is Br–Br at 3.45 Å.", "DFT ends in this structure both from the starting structure and from a learned potential's guess.", "Formation energy: −0.532 eV per atom, from bcc Mo (space group Im-3m) and solid Br₂ (space group Cmce).", "Magnetism: no moments. No lower state came from starting with parallel or opposed spins.", "Band gap (LDA): 0.46 eV, indirect, from Γ to the zone-boundary point k = (0.5, 0.5, 0.5). The least direct gap is 0.75 eV, at Γ. Here k is in the reciprocal axes of the conventional cell."]}, "run_times": {"this_calculation": ["LDA single point, 22 runs: from 6 s (16 atoms, 36 k-points, light settings) to 18 s (16 atoms, 36 k-points, spin-polarised, light settings) on 4 vCPUs (AMD EPYC), summing to 4.5 min.", "LDA single point, 12 runs (spin-polarised): from 7 s (32 atoms, 16 k-points, light settings) to 16 s (32 atoms, 18 k-points, light settings) on 16 vCPUs, summing to 1.9 min.", "LDA relaxation, 4 runs (16 atoms, 48 k-points): from 8 s (2 steps) to 23 s (10 steps) on 4 vCPUs (AMD EPYC), summing to 63 s.", "LDA relaxation, 7 runs (16 atoms): from 6 s (108 k-points, 2 steps) to 40 s (48 k-points, spin-polarised, 12 steps) on 16 vCPUs, summing to 2.1 min.", "LDA single point with band energies (16 atoms, 72 k-points, bands at 85 k-points): 11 s on 16 vCPUs (Intel Xeon).", "LDA single point with band energies, 2 runs (16 atoms, 72 k-points): 9 s (bands at 8 k-points) and 11 s (bands at 20 k-points) on 4 vCPUs (AMD EPYC).", "Together these used 91 vCPU-minutes."]}}